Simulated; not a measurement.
{"formula": "NiAsO4", "space_group": "I4_1md", "property": "lattice thermal conductivity", "of": {"temperature_K": 600}, "method": {"name": "the phonons' Boltzmann equation with three-phonon, four-phonon and isotope scattering but none by spins, and wave-like tunnelling between branches, on forces from r²SCAN+U", "program": "The DFT code, phono3py 4.13 and FourPhonon 1.3, with our own scripts for the force constants", "known_error": "In our test of r²SCAN near 300 K on 44 crystals that are bonded in three dimensions, it lay typically 13% above single crystals' measured values and 50% above polycrystals', and one in ten was off by a factor of 2. None of those was a metal or a magnet, or held hydrogen."}, "notes": ["The crystal is taken as perfectly ordered, and any mixing of its elements on one kind of site, as in a solid solution, would usually lower the conductivity, and greatly if their masses differ widely.", "The conductivity is a mean over directions, for the perfect lattice as it is at 0 K, whether or not that survives to this temperature.", "The force constants were fitted to the forces in 118 randomly displaced supercells, with Born charges found by perturbation theory with PBEsol+U, on the crystal as relaxed in that, with a U of 6.2 eV on Ni.", "The forces are those of the ferromagnetic state that was calculated, at 0 K. Heat that the spins carry is left out, and so is their scattering of phonons. That scattering would lower the lattice's part, above all where the spins are disordered. In our test at 300 K, MnF₂, MnO and MnTe, and NiO and Fe₂O₃ with a U, came out at 0.7 to 1.4 times their measured conductivities, but Cr₂O₃ at 3.4 times.", "The strongest bonds set the cubic forces' share, which says little of a loosely held atom.", "The carriers' medians are weighted by the heat that each mode carries, and that of the free path needn't be the product of the other two. These medians follow whichever modes still carry the heat, so more scattering can raise them.", "The carriers' speed along a direction is only its part that way, and the figures that name no direction are of the mean.", "Branches are counted from the lowest at each wavevector.", "The phonons' mesh has 686 wavevectors, and a listed mode's share of the heat is that of all its equivalent wavevectors together. The modes nearest Γ also stand for the longer waves that the mesh misses, so their shares, and those of the lowest frequencies, depend on the mesh.", "Tunnelling between branches is in the conductivity, and is left out of the shares of the heat and of the medians.", "An element's sites are numbered in the order in which the structure lists them.", "The heat capacity and the diffusivity too are the vibrations' alone.", "Wavevectors q are in the reciprocal axes of the conventional cell.", "The remaining notes are on the crystal's structure and ground state.", "In our tests on oxides, the gap in r²SCAN with a U missed measured ones by 0.5 eV on average, and was about as often too wide as too narrow.", "r²SCAN+U can choose the wrong magnetic order, or give one to a crystal that really has none."], "values": {"conductivity_W_per_m_K": 7.2, "conductivity_by_axis_W_per_m_K": {"a": 5.2, "b": 5.2, "c": 11}, "isotopically_pure_conductivity_W_per_m_K": 7.3, "conductivity_in_100_nm_grains_W_per_m_K": 5.7, "conductivity_by_axis_within_one_100_nm_grain_W_per_m_K": {"a": 4.2, "b": 4.2, "c": 8.7}, "frequency_below_which_heat_is_carried_in_100_nm_grains_cm-1": {"50%": 141, "90%": 383}, "percent_of_heat_by_the_lowest_three_branches_in_100_nm_grains": 58, "lattice_thermal_diffusivity_mm2_per_s": 1.8, "isochoric_heat_capacity_MJ_per_m3_K": 4.01, "heat_carriers": {"median_free_path_nm": 12, "median_speed_km_per_s": 4.0, "median_lifetime_ps": 2.4, "percent_of_heat_capacity_that_carries_half_the_heat": 1.2}, "heat_carriers_along_the_best_direction": {"median_speed_km_per_s": 4.0, "median_lifetime_ps": 2.5, "percent_of_heat_capacity_that_carries_half_the_heat": 0.63}, "heat_carriers_along_the_worst_direction": {"median_speed_km_per_s": 2.9, "median_lifetime_ps": 2.4, "percent_of_heat_capacity_that_carries_half_the_heat": 0.57}, "frequency_below_which_heat_is_carried_cm-1": {"50%": 113, "90%": 364}, "percent_of_heat_by_frequency_cm-1": {"0 to 50": 17, "50 to 100": 27, "100 to 150": 17, "150 to 200": 10, "200 to 250": 9, "250 to 300": 6, "300 to 350": 3, "350 to 400": 6, "400 to 450": 1, "over 450": 5}, "percent_of_heat_by_branch": {"1": 26, "2": 17, "3": 24, "4": 2, "5": 4, "6": 3, "7 to 36": 24}, "modes_that_carry_the_most_heat": [{"branch": 3, "at": "q = (0, 0, 1/7)", "equivalent_wavevectors": 2, "frequency_cm-1": 76, "speed_km_per_s": 8.9, "lifetime_ps": 22, "percent_of_heat": 5.8}, {"branch": 3, "at": "q = (1/7, 0, 1/7)", "equivalent_wavevectors": 8, "frequency_cm-1": 94, "speed_km_per_s": 8.2, "lifetime_ps": 6.0, "percent_of_heat": 4.3}, {"branch": 2, "at": "q = (1/7, 0, 0)", "equivalent_wavevectors": 4, "frequency_cm-1": 34, "speed_km_per_s": 4.5, "lifetime_ps": 34, "percent_of_heat": 4.0}, {"branch": 1, "at": "q = (1/7, 0, 1/7)", "equivalent_wavevectors": 8, "frequency_cm-1": 43, "speed_km_per_s": 4.2, "lifetime_ps": 18, "percent_of_heat": 3.6}, {"branch": 1, "at": "q = (1/7, 0, 0)", "equivalent_wavevectors": 4, "frequency_cm-1": 20, "speed_km_per_s": 2.7, "lifetime_ps": 71, "percent_of_heat": 3.1}, {"branch": 3, "at": "q = (1/7, 1/7, 1/7)", "equivalent_wavevectors": 8, "frequency_cm-1": 104, "speed_km_per_s": 7.8, "lifetime_ps": 3.9, "percent_of_heat": 2.3}, {"branch": 1, "at": "q = (1/7, 1/7, 0)", "equivalent_wavevectors": 4, "frequency_cm-1": 48, "speed_km_per_s": 4.4, "lifetime_ps": 18, "percent_of_heat": 1.8}, {"branch": 1, "at": "q = (0, 0, 1/7)", "equivalent_wavevectors": 2, "frequency_cm-1": 38, "speed_km_per_s": 4.5, "lifetime_ps": 25, "percent_of_heat": 1.7}], "heat_capacity_weighted_anharmonic_linewidth_percent_of_frequency": 3.0, "cubic_forces_at_classical_thermal_displacements_percent_of_harmonic": 17, "four_phonon_percent_of_heat_carrying_phonons_scattering": 12, "tunnelling_percent_of_conductivity": 11}, "structure": {"cell": {"a": 6.273, "c": 5.7}, "sites": [["Ni", "4a", 0, 0, 0], ["As", "4a", 0, 0, 0.4881], ["O", "8b", 0, 0.188, 0.254], ["O", "8b", 0, 0.1901, 0.732]], "relaxed_in": "r²SCAN+U (U = 2.4 eV on Ni)", "starting_structure": "a calculated one from the Alexandria database"}, "ground_state": {"method": "r²SCAN+U", "program": "dft", "energy_above_hull_meV_per_atom": 104, "magnetic_order": "ferromagnetic"}, "notes_on_the_results": {"notes": ["The conductivity would be 14% higher without four-phonon scattering, and unchanged in the relaxation-time approximation.", "Our own correction for the longest sound waves, which phono3py's mesh samples poorly, gives 12% of the conductivity.", "The grains' walls are taken to scatter every phonon. The conductivity in grains includes 0.77 W/(m K) of tunnelling, which was calculated again with the walls' scattering added to the modes' widths. The values by axis within one grain include tunnelling.", "Tunnelling isn't calculated again for the mean values without four-phonon scattering and with one isotope of each element, but is held at 0.77 W/(m K).", "By the fitted force constants, the lowest optical mode at Γ is 138 cm⁻¹, moving the atoms mostly perpendicular to c, with 100% of its kinetic energy on O (51% on O2 and 49% on O1); and the lowest mode of the waves that double the cell, at the zone-boundary point q = (0, 0, 1), is 122 cm⁻¹, moving the atoms mostly perpendicular to c, with 68% of its kinetic energy on As, 18% on Ni and 14% on O (10% on O1). A mode can be low because its atoms are heavy, so these shares needn't show which atom is held most loosely.", "A separate calculation of its harmonic spectrum, by frozen waves, found no imaginary mode at its own wavevectors."]}, "run_times": {"this_property": ["Drawing of randomly displaced supercells: 2 s on 4 vCPUs (AMD EPYC).", "r²SCAN+U single point, 122 runs (spin-polarised): from 28 s (48 atoms, 3×3×3 k-mesh) to 2.3 min (60 atoms, 96 k-points) on 16 vCPUs, summing to 1.9 h.", "PBEsol+U single point, 6 runs (12 atoms, spin-polarised): from 5 s (45 k-points, light settings) to 19 s (360 k-points) on 4 vCPUs (AMD EPYC), summing to 69 s.", "PBEsol+U search for the lowest filling of the orbitals, 2 runs (12 atoms, 3×3×3 k-mesh, spin-polarised, light settings): 6 to 7 s each on 4 vCPUs (AMD EPYC).", "PBEsol+U relaxation (12 atoms, 192 k-points, spin-polarised, 5 steps): 27 s on 4 vCPUs (AMD EPYC).", "PBEsol+U single point with band energies (12 atoms, 7×7×7 k-mesh, bands at 107 k-points, spin-polarised): 15 s on 16 vCPUs (AMD EPYC).", "PBEsol+U single point with band energies, 2 runs (12 atoms, 7×7×7 k-mesh, spin-polarised): 21 s (bands at 17 k-points) and 23 s (bands at 24 k-points) on 4 vCPUs (AMD EPYC).", "PBEsol+U DFPT permittivity and Born charges with their ground state (12 atoms, 7×7×7 k-mesh, further k-points of its own for the field's response, spin-polarised): 41 s on 16 vCPUs (AMD EPYC).", "phono3py and FourPhonon, phonon Boltzmann transport with three-phonon scattering and randomly sampled four-phonon processes, after a fit of force constants to given forces (12 atoms, 686 three-phonon q-points): 2.5 min on 16 vCPUs (Intel Xeon).", "Together these used 32 vCPU-hours."]}}